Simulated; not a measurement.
{"formula": "TlSnSe3", "space_group": "P-1", "property": "Mössbauer parameters", "of": {"nucleus": "119Sn"}, "method": {"name": "r²SCAN+rVV10", "program": "dft", "known_error": "In our tests its isomer shifts missed 27 measured ones by 0.12 mm/s on average, and its splittings were typically a quarter off, and too large for tin(II)."}, "notes": ["The parameters are for atoms at rest. Velocities are for the γ ray of 23.87 keV. The splitting has the sign of eQVzz, for the excited level's tabulated quadrupole moment Q of −132 mb (Stone, IAEA, INDC(NDS)-0833, 2021).", "The isomer shift is against CaSnO₃ or SnO₂, from the density at the nucleus by a straight line that is fitted to the measured shifts of 27 sites. How well it ranks similar crystals hasn't been tested.", "Spin–orbit coupling is left out, which can move the gradients at and beside Tl and Sn. In our tests it moved some heavy elements' by next to nothing, and Bi's in Bi₂Se₃ by over half.", "Where the asymmetry is near 1, the signs and Vzz's axis say little.", "The remaining notes are on the crystal's structure and ground state.", "Without spin–orbit coupling, a narrow gap in r²SCAN+rVV10 of a compound of Sb, Te, Hg or Tl can be too wide as well as too narrow."], "caution": "The crystal's structure or ground state is in some doubt; see the notes after the results.", "structure": {"cell": {"a": 6.889, "b": 6.429, "c": 8.446, "alpha": 115.3, "beta": 95.05, "gamma": 114.34}, "sites": [["Tl", "2i", 0.1051, 0.1601, 0.3522], ["Sn", "2i", 0.3066, 0.6132, 0.0822], ["Se", "2i", 0.0369, 0.4681, 0.7767], ["Se", "2i", 0.3361, 0.212, 0.0405], ["Se", "2i", 0.4181, -0.056, 0.6043]], "relaxed_in": "r²SCAN+rVV10", "starting_structure": "a calculated one, made by putting other elements into a structure from the Materials Project or the Crystallography Open Database and relaxing it with the learned potential PET-OMat"}, "values": {"sites": {"Sn": {"isomer_shift_mm_per_s": 1.54, "quadrupole_splitting_mm_per_s": 0.31, "Vzz_1e21_V_per_m2": 3.28, "asymmetry": 0.99}}}, "ground_state": {"method": "r²SCAN+rVV10", "program": "dft", "energy_above_hull_meV_per_atom": 30, "magnetic_order": "none"}, "notes_on_the_results": {"notes": ["At Sn the asymmetry is so near 1 that the quadrupole splitting and Vzz have no sign.", "By Löwdin's projections, Sn's valence shell holds 1.27 s and 2.05 p electrons, of which the p orbital along the axis of Vzz holds 0.69 electrons, and the two across it 0.68 each on average. These counts move charge from anions to cations, so they compare only between sites with like neighbours, and to about 0.03 electron. In our tests an imbalance of under 0.2 electron followed the gradient poorly. In a few test crystals an s electron was worth about +3.6 mm/s of shift, and a p electron −0.4.", "The remaining notes are on the crystal's structure and ground state.", "The crystal's relaxation moved far from the starting structure."]}, "run_times": {"this_property": ["r²SCAN+rVV10 single point with electric field gradients (10 atoms, 144 k-points): 24 s on 16 vCPUs (Intel Xeon).", "r²SCAN+rVV10 single point (10 atoms, 144 k-points): 17 s on 16 vCPUs (AMD EPYC).", "Together these used 11 vCPU-minutes."]}}